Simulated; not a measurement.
{"formula": "NH4MnAs3S6", "space_group": "R3", "property": "effective masses", "method": {"name": "r²SCAN without spin–orbit coupling or phonons, as the bare bands' conductivity masses, averaged over each edge's carriers at 300 K", "program": "The DFT code and BoltzTraP2 26.3.1", "known_error": "We have no test on magnets or on bands as narrow as its holes', whose masses depend strongly on the functional, and whose real carriers often hop as small polarons."}, "notes": ["A carrier's mass is the harmonic mean over directions.", "The distance to the next band is the least at one k-point, among the states within 0.1 eV of the edge.", "The masses are averaged over magnetic domains.", "The moments are held in their order, which a real crystal may have lost at 300 K. Another order, even of nearly the same energy, can halve or double a heavy mass.", "The remaining notes are on the crystal's structure and ground state.", "r²SCAN can choose the wrong magnetic order, or give one to a crystal that really has none."], "caution": "The crystal's structure or ground state is in some doubt; see the notes after the results.", "values": {"electron_mass_mₑ": 1.6, "electron_masses_by_direction_mₑ": {"in the ab plane": 2.3, "along c": 0.98}, "electron_density_of_states_mass_mₑ": 5.3, "effective_density_of_conduction_states_at_300_K_per_cm3": 3e+20, "distance_to_the_next_conduction_band_of_its_spin_eV": 0.02, "hole_mass_mₑ": 5.6, "hole_masses_by_direction_mₑ": {"in the ab plane": 5.8, "along c": 5.2}, "hole_density_of_states_mass_mₑ": 5.9, "effective_density_of_valence_states_at_300_K_per_cm3": 3.6e+20, "distance_to_the_next_valence_band_of_its_spin_eV": 0.02}, "structure": {"cell": {"a": 9.262, "c": 11.117}, "sites": [["N", "3a", 0, 0, 0], ["H", "3a", 0, 0, 0.0922], ["H", "9b", 0.0488, 0.1214, 0.9707], ["Mn", "3a", 0, 0, 0.3807], ["As", "9b", 0.15, 0.4415, 0.3285], ["S", "9b", 0.0454, 0.8108, 0.5488], ["S", "9b", 0.1305, 0.4156, 0.9282]], "relaxed_in": "r²SCAN", "starting_structure": "a measured one from the Crystallography Open Database"}, "ground_state": {"method": "r²SCAN", "program": "dft", "energy_above_hull_meV_per_atom": 0, "magnetic_order": "antiferromagnetic"}, "notes_on_the_results": {"notes": ["The magnetic cell is twice as large as the crystal's primitive cell. That folds the bands, so the next band can be the same one, brought from another wavevector.", "The remaining notes are on the crystal's structure and ground state.", "Without a U, the gap in r²SCAN of a compound with moments on an open d shell can be several times too narrow."]}, "run_times": {"this_property": ["r²SCAN single point with band energies, 7 runs (30 atoms, 64 k-points, spin-polarised): from 28 s (bands at 1 k-point) to 3.1 min (bands at 320 k-points) on 16 vCPUs (AMD EPYC), summing to 14 min.", "BoltzTraP2, band interpolation and Boltzmann transport (30 atoms, 14 bands, 617 irreducible k-points): 40 s on 4 vCPUs (AMD EPYC).", "Together these used 3.8 vCPU-hours."]}}